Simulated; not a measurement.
{"formula": "ScAlCO", "space_group": "P6_3mc", "property": "electric field gradients and quadrupole couplings", "method": {"name": "r²SCAN", "program": "dft", "known_error": "In our tests on 74 crystals, 83 quadrupole couplings of various elements lay typically 10% from the measured ones, and within 25% four times in five, though small ones can be far off."}, "notes": ["The gradients are for atoms at rest. Vzz is the tensor's principal value of largest size. A coupling is the size of eQVzz/h, for the isotope's tabulated quadrupole moment Q (Stone, IAEA, INDC(NDS)-0833, 2021).", "The remaining notes are on the crystal's structure and ground state.", "The gap in r²SCAN is typically 20 to 30% too narrow, by our tests."], "values": {"sites": {"Sc": {"Vzz_1e21_V_per_m2": 1.59, "asymmetry": 0.0, "isotope": "45Sc", "quadrupole_coupling_size_MHz": 8.44, "highest_NQR_line_MHz": 1.81}, "Al": {"Vzz_1e21_V_per_m2": -0.016, "asymmetry": 0.0, "Vzz_axis": "along c (towards a neighbouring O)", "isotope": "27Al", "quadrupole_coupling_size_MHz": 0.057, "highest_NQR_line_MHz": 0.017}, "C": {"Vzz_1e21_V_per_m2": -0.118, "asymmetry": 0.0}, "O": {"Vzz_1e21_V_per_m2": 1.87, "asymmetry": 0.0, "isotope": "17O", "quadrupole_coupling_size_MHz": 1.15, "highest_NQR_line_MHz": 0.346}}}, "structure": {"cell": {"a": 3.244, "c": 10.176}, "sites": [["Sc", "2b", "1/3", "2/3", 0], ["Al", "2a", 0, 0, 0.2167], ["C", "2b", "1/3", "2/3", 0.6381], ["O", "2a", 0, 0, 0.3932]], "relaxed_in": "r²SCAN", "starting_structure": "a calculated one from the Materials Project"}, "ground_state": {"method": "r²SCAN", "program": "dft", "energy_above_hull_meV_per_atom": 0, "magnetic_order": "none"}, "notes_on_the_results": {"notes": ["By Löwdin's projections, Al's p orbital along the axis of Vzz holds 0.49 electrons, and the two across it 0.54 each on average. These counts move charge from anions to cations, so they compare only between sites with like neighbours, and to about 0.03 electron. So small an imbalance says little about the gradient."]}, "run_times": {"this_property": ["r²SCAN single point with electric field gradients (8 atoms, 576 k-points): 4 s on 4 vCPUs (AMD EPYC).", "r²SCAN single point (8 atoms, 576 k-points): 4 s on 4 vCPUs (AMD EPYC).", "Together these used 32 vCPU-seconds."]}}